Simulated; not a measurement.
{"formula": "In2PaBr4Cl2", "space_group": "C2/m", "property": "orbital make-up of the electronic states", "method": {"name": "r²SCAN+rVV10, with Löwdin's projections of the states", "program": "our DFT code", "known_error": "In our tests on 61 crystals, our DFT code and VASP agreed within 0.05 eV on a centre and 1 point on a share nine times in ten, but another choice of orbitals often changes a share by 10 to 60% of itself, and typically moves a centre by 0.1 eV, or by 0.3 for an early metal's d and 0.7 for a metal's p."}, "notes": ["Our DFT code projects the states on free atoms' orbitals, made orthogonal by Löwdin's method, and our own script averages over energy, so counts and shares are approximate.", "A shell's centre is the mean energy of the middle 80% of its filled states, over all its element's atoms, and its marks are the means around their 10% and 90% points. Its count includes its share of the bonds, so a formally empty shell has one too.", "Energies are from the valence-band top, and states are counted down to −12 eV, or −17 for In 5s, In 5p, Pa 6d, Br 4p and Cl 3p. A shell may have gaps between its marks, so its centre is a mean and needn't be a level. Weight in a distant band can pull a mark far out, and the centre too.", "In reality the 5f states of Pa are much changed by spin–orbit coupling and by correlation, which are left out, so their figures are only a rough guide.", "The shares of the highest filled and the lowest empty state are means over any states that are degenerate with them. Those within 0.3 eV can differ, since a flatter band nearby can outweigh that state.", "The rest of the states lies in shells that aren't named, such as most elements' outer s, or in no orbital, as between the atoms. Most metals' empty p shells aren't projected on, so their neighbours' counts and shares take in part of that weight.", "The d shell of Pa is wide enough to take in part of the neighbours' states, so its weight in the filled states can be too high.", "These states are calculated without spin–orbit coupling, which would split Br 4p and In 5p.", "The remaining notes are on the crystal's structure and ground state.", "Few compounds of Pa have been made, so a missing competing phase is likelier than usual.", "A partly filled 5f shell has several states in r²SCAN, and a calculation can end in one that is up to 0.1 eV per atom above the lowest, with another gap and another ranking of the magnetic orders.", "r²SCAN puts the filled 5f levels of protactinium too high and the empty ones too low, so the real gap may be much wider than r²SCAN's, as it was by 1.5 to 2 eV in our tests of three dioxides.", "With spin–orbit coupling a gap in r²SCAN+rVV10 is usually too narrow, so it needn't be nearer the real one than the gap without.", "r²SCAN+rVV10 can choose the wrong magnetic order, or give one to a crystal that really has none."], "caution": "The crystal's structure or ground state is in some doubt; see the notes after the results.", "structure": {"cell": {"a": 12.544, "b": 7.614, "c": 6.279, "beta": 96.66}, "sites": [["In", "4i", 0.3161, 0, 0.744], ["Pa", "2a", 0, 0, 0], ["Br", "8j", 0.1148, 0.2591, 0.8031], ["Cl", "4i", 0.1503, 0, 0.3228]], "relaxed_in": "r²SCAN+rVV10", "starting_structure": "a calculated one from the Alexandria database"}, "values": {"filled_shells": {"In 5s": {"electrons_per_atom": 1.9, "centre_eV": -3.67, "lower_mark_eV": -5.9, "upper_mark_eV": -2.0}, "In 5p": {"electrons_per_atom": 0.7, "centre_eV": null, "lower_mark_eV": null, "upper_mark_eV": -2.6}, "Pa 6d": {"electrons_per_atom": 2.2, "centre_eV": null, "lower_mark_eV": null, "upper_mark_eV": -3.4}, "Pa 5f": {"electrons_per_atom": 1.8, "centre_eV": -1.43, "lower_mark_eV": -4.0, "upper_mark_eV": 0.0}, "Br 4p": {"electrons_per_atom": 5.2, "centre_eV": -3.63, "lower_mark_eV": -5.0, "upper_mark_eV": -2.6}, "Cl 3p": {"electrons_per_atom": 5.3, "centre_eV": -4.08, "lower_mark_eV": -5.5, "upper_mark_eV": -3.0}}, "shares_within_0.3_eV_of_the_valence_band_top_percent": {"Pa 5f": 99}, "shares_within_0.3_eV_of_the_conduction_band_bottom_percent": {"Pa 5f": 84, "Br 4p": 7, "Cl 3p": 3, "In 5p": 3, "the rest": 3}, "shares_of_the_highest_filled_state_percent": {"Pa 5f": 99, "In 5s": 1}, "shares_of_the_lowest_empty_state_percent": {"Pa 5f": 82, "Br 4p": 8, "In 5p": 6, "Cl 3p": 1, "the rest": 2}, "other_spins_edge_below_the_valence_band_top_eV": 1.88, "other_spins_edge_above_the_conduction_band_bottom_eV": 0.4, "top_and_bottom_have_opposite_spins": false}, "ground_state": {"method": "r²SCAN+rVV10", "program": "our DFT code", "energy_above_hull_meV_per_atom": 22, "magnetic_order": "ferromagnetic", "kind_of_order_is_decided_in_this_method": false}, "notes_on_the_results": {"notes": ["Part of In 5p lies far down, among the s bands, which pull its lower mark down to −15.8 eV, and can pull its centre too, which comes out at −5.63 eV, so neither is given as a value.", "Part of Pa 6d lies far down, among the s bands, which pull its lower mark down to −16.1 eV, and can pull its centre too, which comes out at −6.33 eV, so neither is given as a value.", "The remaining notes are on the crystal's structure and ground state.", "The crystal's relaxation moved far from the starting structure.", "The ground state's moments on protactinium are the spins alone, without the orbital moments that spin–orbit coupling brings. The real moments on protactinium, and their order, may be quite different, or they may vanish.", "The magnetic order is undecided, since the lowest states are too close to rank with confidence.", "The gap depends on the order: in r²SCAN+rVV10 and on the same k-points, another state, with opposed spins and no net moment, has a gap that is 0.07 eV wider."]}, "run_times": {"this_property": ["Our DFT code, r²SCAN+rVV10 single point with density of states (9 atoms, 4×4×4 k-mesh, 9×9×9 k-mesh for the density of states, spin-polarised): 79 s on 16 vCPUs (Intel Xeon)."]}}